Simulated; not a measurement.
{"formula": "Ti2Co2Pt", "space_group": "P4/mbm", "property": "altermagnetism and spin splitting", "method": {"name": "r²SCAN", "program": "The DFT code and BoltzTraP2 26.3.1", "known_error": "Its classing of a given order agreed with a second analysis for all 137 antiferromagnets in our tests, and r²SCAN overstated the largest splitting by 40% in the one metal that we set against photoemission (Yang et al., arXiv:2405.12575)."}, "notes": ["The remaining notes are on the crystal's structure and ground state.", "r²SCAN puts the magnetic metals Cr, Fe and Co too low in energy beside many of their compounds, so one that has been made can seem unstable, most of all where that element is among its competing phases.", "r²SCAN can give a metal moments that are too large, or that the real one lacks, and can choose the wrong order."], "structure": {"cell": {"a": 6.752, "c": 2.948}, "sites": [["Ti", "4g", 0.1801, 0.6801, 0], ["Co", "4h", 0.3793, 0.8793, 0.5], ["Pt", "2b", 0, 0, 0.5]], "relaxed_in": "r²SCAN", "starting_structure": "a calculated one from the Alexandria database"}, "values": {"is_altermagnet": true, "largest_spin_moment_within_a_sphere_μB": 1.07, "wave_type": "d", "mean_splitting_in_the_top_1_eV_of_filled_states_eV": 0.05, "mean_splitting_in_the_bottom_1_eV_of_empty_states_eV": 0.066, "largest_splitting_in_those_filled_states_eV": 0.413, "largest_spin_polarisation_of_a_current_percent": 51, "is_clearly_below_other_sorts_of_order": null, "best_other_order_less_best_altermagnet_meV_per_magnetic_atom": 8.2}, "ground_state": {"method": "r²SCAN", "program": "dft", "energy_above_hull_meV_per_atom": 77, "magnetic_order": "antiferromagnetic"}, "notes_on_the_results": {"notes": ["In the calculated order, spins are parallel out to 3.74 Å, and opposed in all of the Co–Co pairs at 3.80 Å and in all at 4.81 Å. The real crystal's pattern can be another.", "It is an altermagnet, of d-wave type. No translation or inversion takes one spin's atoms to the other's, but a fourfold rotation does. So the two spins' bands are split, with a sign that changes across two surfaces through Γ. Of the orders that were searched, the best that isn't an altermagnet lies 11 meV per Co higher. An order that alternates from cell to cell is no altermagnet. For each of the 5 distinct ways to double the cell, the one that is most like this order was also run, with no atom moved from this order's own relaxed structure. The lowest of those, which alternates across the (100) planes, lies 8.2 meV per Co higher. The energy that is given for the best other order counts the lowest of the doubled cells too.", "The splittings leave out spin–orbit coupling, and are between each band and the same band of the other spin at its k-point. A mean splitting is over a mesh of 1,009 k-points that is skewed to keep off the planes where symmetry allows no splitting. The largest splitting found in the top 1 eV of the filled states is 0.41 eV, between −0.02 and +0.39 eV from the Fermi level, at a point near k = (0.36, 0.21, 0.3). Bands are paired in order of energy, which understates a splitting where they cross. By BoltzTraP2, at 300 K and with one relaxation time for both spins, a current is polarised by up to 51%, one way along [1 1 0] and the other way along [1 −1 0]. Here k is in the reciprocal axes of the conventional cell."]}, "run_times": {"this_property": ["r²SCAN single point with band energies (10 atoms, 648 k-points, bands at 504 k-points, spin-polarised): 37 s on 16 vCPUs (AMD EPYC).", "BoltzTraP2, band interpolation and Boltzmann transport for one spin (10 atoms, 10 bands, 256 irreducible k-points): 6 s on 16 vCPUs (AMD EPYC).", "r²SCAN single point (10 atoms, 320 k-points, spin-polarised): 31 s on 4 vCPUs (AMD EPYC).", "r²SCAN single point, 5 runs (20 atoms, 160 k-points, spin-polarised): 15 to 33 s each on 16 vCPUs (AMD EPYC), summing to 2.2 min.", "Together these used 48 vCPU-minutes."]}}